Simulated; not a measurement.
{"formula": "Ni7AlSb2As2", "space_group": "I4/mmm", "property": "relaxed structure and formation energy", "method": {"name": "r²SCAN", "program": "dft", "known_error": "On compounds other than oxides and halides in our tests, it missed measured formation enthalpies by 0.06 eV per atom and volumes by 1.6% on average. Its competing phases and elements may have used any of our builds. Put on one zero, their energies agreed within 0.13 meV per atom in nine of ten, but about one magnetic run in fifty ended in another state."}, "notes": ["A learned potential took the relaxation's first steps, and DFT finished it. No distortion of lower symmetry was looked for, except any that an order of spins or orbitals brings, so the crystal may be unstable against one.", "The values with spin–orbit coupling rest on a further run, with no atom moved. All the others leave it out.", "The hull is built from a list of measured and predicted phases of these elements, in the same method. Most of those were relaxed by a learned potential and then loosely by DFT, which in a few left the potential's cell as it was.", "In our tests the cohesive energies of 22 transition metals missed by 0.4 eV per atom on average, and a compound carries its elements' errors in proportion.", "The states at the Fermi level are averaged over about 0.1 eV.", "A label such as Ni1 counts that element's sites, in the structure's order.", "Our list of phases has no other structure of this formula, so none was compared."], "structure": {"cell": {"a": 3.588, "c": 28.146}, "sites": [["Ni", "2a", 0, 0, 0], ["Ni", "4e", 0, 0, 0.1955], ["Ni", "8g", 0, 0.5, 0.062], ["Al", "2b", 0, 0, 0.5], ["Sb", "4e", 0, 0, 0.288], ["As", "4e", 0, 0, 0.113]], "relaxed_in": "r²SCAN", "before_relaxation": {"source": "a calculated one from the Alexandria database", "space_group": "I4/mmm", "cell": {"a": 3.616, "c": 28.511}, "sites": [["Ni", "2a", 0, 0, 0], ["Ni", "4e", 0, 0, 0.1956], ["Ni", "8g", 0, 0.5, 0.0624], ["Al", "2b", 0, 0, 0.5], ["Sb", "4e", 0, 0, 0.2879], ["As", "4e", 0, 0, 0.1136]]}}, "values": {"formation_energy_eV_per_atom": -0.286, "energy_above_hull_meV_per_atom": 55, "cohesive_energy_eV_per_atom": 4.2, "band_gap_eV": 0.0, "states_at_fermi_level_per_eV_per_atom": 0.32, "unenhanced_sommerfeld_coefficient_mJ_per_K2_per_mol_of_atoms": 0.76, "density_g_per_cm3": 7.62, "volume_Å3_per_atom": 15.09, "magnetic_order": "none", "formation_energy_with_spin_orbit_eV_per_atom": -0.284, "band_gap_with_spin_orbit_eV": 0.0, "states_at_fermi_level_with_spin_orbit_per_eV_per_atom": 0.33, "dimensions_of_bonding": 3, "is_polar": false, "nearest_neighbours_Å": {"Ni–As": 2.3, "Ni–Al": 2.5, "Ni–Ni": 2.5, "Ni–Sb": 2.58}, "neighbours": {"Ni1": "8 Ni at 2.50 Å and 4 Al at 2.54 Å [cuboctahedron]", "Ni2": "1 As at 2.32 Å and 5 Sb (4 at 2.58 and 1 at 2.61 Å)", "Ni3": "2 As at 2.30 Å, 6 Ni (2 at 2.50 and 4 at 2.54 Å) and 2 Al at 2.50 Å", "Al": "12 Ni (8 at 2.50 and 4 at 2.54 Å) [cuboctahedron]", "Sb": "5 Ni (4 at 2.58 and 1 at 2.61 Å) [square pyramid]", "As": "5 Ni (4 at 2.30 and 1 at 2.32 Å)"}, "shortest_distances_of_other_pairs_Å": {"Sb–Sb": 3.32, "Al–Al": 3.59}, "lowest_mixture_of_other_formulas": [{"formula": "Ni11As8", "space_group": "P4_12_12", "share_of_atoms": 0.365, "formation_energy_eV_per_atom": -0.309, "structure_is_from": "the Materials Project"}, {"formula": "NiSb", "space_group": "P6_3/mmc", "share_of_atoms": 0.333, "formation_energy_eV_per_atom": -0.255, "structure_is_from": "the Materials Project"}, {"formula": "Ni2Al", "space_group": "Pmma", "share_of_atoms": 0.211, "formation_energy_eV_per_atom": -0.515, "structure_is_by_analogy": true}, {"formula": "Ni5AlAs", "space_group": "P4/mmm", "share_of_atoms": 0.09, "formation_energy_eV_per_atom": -0.369, "structure_is_by_analogy": true}], "energy_above_that_mixture_meV_per_atom": 55}, "notes_on_the_results": {"notes": ["The formation energy is relative to ferromagnetic fcc Ni, fcc Al, rhombohedral Sb and black As (not its usual form).", "No lower state came from starting with parallel spins."]}, "run_times": {"relaxation_and_ground_state": ["The learned potential PET-OMat, first guess at the structure, which DFT may not use (12 atoms): 11 s on 4 vCPUs (AMD EPYC).", "r²SCAN single point, 5 runs (12 atoms): from 10 s (200 k-points, light settings) to 25 s (200 k-points, spin-polarised, light settings) on 4 vCPUs (Intel Xeon), summing to 92 s.", "r²SCAN relaxation (12 atoms, 256 k-points, 5 steps): 8 s on 16 vCPUs (Intel Xeon).", "r²SCAN single point with band energies (12 atoms, 256 k-points, bands at 151 k-points): 19 s on 16 vCPUs (Intel Xeon).", "r²SCAN single point with density of states (12 atoms, 121 k-points, 968-point k-mesh for the density of states): 28 s on 4 vCPUs (Intel Xeon).", "r²SCAN+SOC single point with density of states (12 atoms, 121 k-points, 968-point k-mesh for the density of states): 31 s on 16 vCPUs (Intel Xeon).", "Together these used 24 vCPU-minutes."]}}